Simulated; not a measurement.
{"material": "amorphous In₈₁Hf₁₉ oxide", "family": "amorphous oxide semiconductors", "design": {"base": "In", "second": "Hf", "second_percent": 19, "third": null, "third_percent": 0, "fourth": null, "fourth_percent": 0}, "nominal_atomic_percent": {"Hf": 7.32, "In": 31.21, "O": 61.46}, "method": "One cell of this glass, which learned potentials quenched from the melt and DFT then relaxed. One cell's values scatter about the glass's. Springs kept the hot anions from pairing. So fast a quench leaves more disorder than a real glass has, and the composition may really crystallise or unmix. VASP then calculated the cells in r²SCAN+rVV10 at one k-point, without spin. A cell counts as relaxed if no force is over 0.15 eV/Å. A learned potential proposes how the ions follow a strain or a field, and directions in which it slides are pinned. That can leave one cell's modulus a fifth too high. The moduli are Voigt's averages, an upper bound. Neighbours are counted within 1.32 times the cation's usual distance to its three nearest anions, and their means are over the cations. The mean bond length averages each kind of bond's median. The formation energy is from the elements' crystals and molecules, whose runs had their own cutoff and k-meshes, with no correction. The electrons' responses are plain r²SCAN's. The spectrum is of independent electrons on a finer mesh, with the empty bands raised by HSE06's shift. Tauc's line is fitted where α is 30,000 to 200,000 per cm, and no gap is given where it ends well below the cells' lowest transitions. The index is at 633 nm, from ε∞ in a finite field, with that spectrum's dispersion.", "check_against_measurements": {"summary": "Against measurements on dense films and bulk glasses of oxides and oxynitrides, this method's mean error, and its root-mean-square error in a change, were: density 1% low and 5% (45 cases); Young's modulus 18% low and 21% (29 cases); index 1% high and 3% (34 cases); dielectric constant κ 3% low and 37% (76 cases); Tauc gap 13% low and 23% (31 cases, and 1 with no value). Over amorphous materials of all sorts, they were 1% high and 2% for 50 bond lengths, and 1% high and 13% for 53 coordination numbers. No formation energy or thermal conductivity was compared.", "properties": {"density": {"bar": "met", "least_change_taken_as_resolved": "12%"}, "Young's modulus": {"bar": "missed, with an error in a change of 21% (23% among films), against a bar of 11% and 64% for predicting no change", "least_change_taken_as_resolved": "26%"}, "refractive index": {"bar": "missed, with an error in a change of 4.1% among films, against a bar of 3.5% and 19% for predicting no change", "least_change_taken_as_resolved": "7%"}, "dielectric constant κ": {"bar": "missed, with an error in a change of 37% (45% among films), against a bar of 15% and 90% for predicting no change", "least_change_taken_as_resolved": "57%"}, "mean bond length": {"bar": "missed, with an error in a change of 2.7% among films, against a bar of 2% and 22% for predicting no change", "least_change_taken_as_resolved": "4%"}, "mean coordination number": {"bar": "missed, with an error in a change of 13% (15% among films), against a bar of 10% and 69% for predicting no change", "least_change_taken_as_resolved": "17%"}}}, "atoms_in_the_cell": {"Hf": 8, "In": 32, "O": 64}, "density_g_per_cm3": 7.574, "youngs_modulus_gpa": 122.361, "mean_coordination": 5.95, "mean_bond_length_angstrom": 2.158, "formation_energy_ev_per_atom": -2.23, "bulk_modulus_gpa": 122.936, "shear_modulus_gpa": 45.858, "failures": [], "structure_from_the_learned_potential": {"cubic_cell_side_angstrom": 11.047, "positions_angstrom": {"Hf": [[10.767, 6.734, 9.316], [3.239, 7.277, 9.395], [6.782, 0.485, 8.216], [1.594, 4.763, 4.016], [1.504, 4.087, 8.412], [7.135, 3.137, 5.924], [2.73, 10.201, 5.236], [7.09, 6.394, 4.507]], "In": [[1.616, 7.31, 6.411], [9.012, 0.266, 5.235], [8.768, 8.209, 6.848], [3.445, 7.378, 3.636], [2.681, 9.309, 0.718], [10.624, 8.264, 4.272], [10.248, 5.834, 1.708], [10.677, 10.589, 8.269], [6.507, 6.297, 8.38], [9.624, 2.583, 8.284], [9.064, 3.121, 3.214], [7.288, 4.043, 0.055], [7.88, 8.803, 9.82], [5.866, 9.379, 6.019], [2.065, 1.478, 10.567], [11.029, 0.444, 2.52], [2.918, 1.724, 2.806], [5.138, 4.045, 3.019], [2.49, 5.013, 0.806], [10.555, 3.113, 0.34], [7.951, 9.339, 2.545], [4.741, 3.158, 9.228], [10.577, 8.709, 0.459], [3.198, 10.567, 8.427], [8.164, 0.749, 0.081], [4.009, 2.038, 6.169], [5.194, 0.582, 0.384], [6.04, 0.707, 3.567], [0.845, 1.894, 5.599], [5.606, 7.016, 1.068], [10.164, 5.344, 6.373], [4.485, 5.222, 6.269]], "O": [[8.89, 3.087, 10.132], [0.525, 2.567, 9.439], [7.158, 10.187, 4.552], [8.448, 6.977, 8.488], [10.085, 9.693, 6.187], [3.055, 3.936, 2.482], [4.994, 2.048, 2.3], [4.229, 8.923, 4.825], [6.678, 7.539, 6.152], [2.434, 0.724, 6.658], [3.979, 1.176, 9.608], [8.865, 0.617, 9.097], [7.574, 1.957, 4.204], [0.384, 6.203, 4.948], [8.877, 4.272, 1.448], [9.682, 10.114, 3.494], [10.303, 1.692, 4.22], [10.591, 4.858, 8.552], [2.842, 3.637, 10.169], [4.234, 0.563, 4.606], [8.933, 3.732, 6.643], [4.47, 6.68, 7.905], [3.279, 0.285, 1.1], [6.525, 5.064, 6.557], [10.917, 4.279, 3.13], [1.368, 10.865, 9.454], [0.501, 4.987, 0.214], [9.607, 6.868, 10.95], [10.572, 1.19, 7.006], [0.82, 3.88, 6.485], [4.102, 8.297, 1.868], [10.754, 7.249, 7.287], [3.829, 6.291, 10.948], [5.801, 2.308, 7.516], [9.475, 1.563, 1.499], [7.838, 1.258, 6.662], [8.72, 9.705, 0.569], [2.852, 5.987, 5.331], [6.135, 4.618, 9.498], [5.186, 3.364, 5.037], [0.847, 9.933, 1.385], [3.711, 9.149, 9.927], [6.691, 10.921, 1.779], [6.567, 10.618, 10.066], [7.735, 4.517, 4.248], [8.992, 7.044, 5.078], [1.974, 6.224, 2.602], [5.035, 10.76, 7.313], [7.445, 9.649, 7.704], [1.318, 7.722, 10.398], [10.09, 7.733, 2.366], [1.627, 8.596, 4.536], [1.139, 1.989, 1.353], [5.105, 5.981, 4.033], [1.819, 6.122, 8.412], [5.983, 4.986, 1.41], [1.629, 0.323, 3.923], [2.437, 9.092, 7.085], [2.397, 2.887, 4.619], [3.429, 3.704, 7.485], [6.36, 7.501, 10.27], [6.424, 2.121, 10.703], [10.043, 8.916, 9.327], [7.013, 7.506, 2.752]]}}, "structure_relaxed_by_dft": {"cubic_cell_side_angstrom": 11.033, "positions_angstrom": {"Hf": [[10.693, 6.689, 9.298], [3.201, 7.274, 9.393], [6.772, 0.494, 8.218], [1.6, 4.744, 4.019], [1.516, 4.075, 8.392], [7.125, 3.123, 5.914], [2.726, 10.179, 5.23], [7.072, 6.38, 4.531]], "In": [[1.618, 7.284, 6.411], [9.015, 0.261, 5.234], [8.771, 8.208, 6.862], [3.435, 7.366, 3.624], [2.681, 9.301, 0.727], [10.618, 8.254, 4.267], [10.236, 5.846, 1.715], [10.67, 10.568, 8.253], [6.491, 6.328, 8.338], [9.627, 2.597, 8.286], [9.055, 3.123, 3.211], [7.29, 4.067, 0.038], [7.874, 8.806, 9.828], [5.866, 9.37, 6.01], [2.062, 1.47, 10.56], [11.018, 0.448, 2.524], [2.922, 1.718, 2.807], [5.142, 4.036, 3.01], [2.481, 5.015, 0.806], [10.554, 3.121, 0.356], [7.968, 9.31, 2.539], [4.746, 3.166, 9.233], [10.582, 8.706, 0.435], [3.187, 10.554, 8.422], [8.168, 0.766, 0.084], [4.018, 2.012, 6.17], [5.193, 0.586, 0.388], [6.043, 0.689, 3.557], [0.846, 1.894, 5.603], [5.606, 7.016, 1.069], [10.129, 5.334, 6.334], [4.466, 5.2, 6.262]], "O": [[8.882, 3.058, 10.142], [0.539, 2.559, 9.427], [7.166, 10.162, 4.547], [8.475, 6.914, 8.467], [10.098, 9.681, 6.187], [3.049, 3.937, 2.492], [4.998, 2.039, 2.289], [4.223, 8.89, 4.841], [6.661, 7.522, 6.194], [2.423, 0.717, 6.655], [3.969, 1.178, 9.591], [8.844, 0.611, 9.076], [7.56, 1.957, 4.19], [0.369, 6.201, 4.914], [8.858, 4.289, 1.453], [9.681, 10.11, 3.498], [10.294, 1.698, 4.222], [10.56, 4.809, 8.527], [2.838, 3.649, 10.152], [4.232, 0.544, 4.59], [8.919, 3.71, 6.622], [4.426, 6.663, 7.894], [3.275, 0.284, 1.102], [6.522, 5.068, 6.52], [10.915, 4.263, 3.108], [1.355, 10.837, 9.459], [0.487, 5.005, 0.188], [9.56, 6.866, 10.945], [10.556, 1.192, 7.004], [0.828, 3.899, 6.443], [4.111, 8.305, 1.873], [10.743, 7.226, 7.272], [3.824, 6.303, 10.941], [5.8, 2.315, 7.518], [9.466, 1.577, 1.517], [7.817, 1.241, 6.641], [8.742, 9.721, 0.572], [2.834, 5.961, 5.316], [6.156, 4.632, 9.453], [5.182, 3.354, 5.034], [0.849, 9.935, 1.379], [3.707, 9.138, 9.921], [6.697, 10.893, 1.771], [6.553, 10.606, 10.06], [7.731, 4.507, 4.249], [8.96, 7.061, 5.066], [1.956, 6.22, 2.59], [5.022, 10.764, 7.299], [7.426, 9.635, 7.703], [1.291, 7.71, 10.38], [10.065, 7.751, 2.357], [1.637, 8.577, 4.526], [1.141, 1.993, 1.355], [5.097, 5.974, 4.025], [1.791, 6.095, 8.418], [5.967, 4.982, 1.392], [1.63, 0.31, 3.917], [2.404, 9.091, 7.083], [2.408, 2.871, 4.616], [3.415, 3.683, 7.478], [6.364, 7.493, 10.247], [6.406, 2.136, 10.668], [10.014, 8.888, 9.296], [7.004, 7.489, 2.759]]}}, "run_times": ["melt and quench on the learned potential PET-MAD-S 1.6 (with VASP's single points, to correct its pressure), 6 runs (101 to 104 atoms): 2,071 to 7,294 s each on 16 vCPUs (AMD EPYC, Intel Xeon).", "r²SCAN+rVV10 relaxation in VASP, 6 runs (101 to 104 atoms): 762 to 3,171 s each on 16 vCPUs (AMD EPYC, Intel Xeon).", "r²SCAN response to a field in VASP, 4 runs (101 to 104 atoms): 1,856 to 2,981 s each on 16 vCPUs (AMD EPYC, Intel Xeon).", "r²SCAN+rVV10 force constants in VASP, 4 runs (101 to 104 atoms): 988 to 1,413 s each on 16 vCPUs (AMD EPYC, Intel Xeon).", "r²SCAN+rVV10 elastic constants in VASP, 6 runs (101 to 104 atoms): 1,597 to 2,674 s each on 16 vCPUs (AMD EPYC).", "HSE06 levels in VASP, 4 runs (101 to 104 atoms): 301 to 575 s each on 16 vCPUs (AMD EPYC, Intel Xeon).", "r²SCAN optical spectrum in VASP, 4 runs (101 to 104 atoms): 875 to 2,599 s each on 16 vCPUs (AMD EPYC, Intel Xeon)."]}